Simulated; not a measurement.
{"formula": "LiBaGe2", "space_group": "Pnma", "property": "Seebeck coefficient against doping and temperature", "of": {"carriers": "electrons"}, "method": {"name": "Boltzmann equation at a constant relaxation time, on r²SCAN's bands with spin–orbit coupling", "program": "The DFT code and BoltzTraP2 26.3.1", "known_error": "In our tests on six undoped semimetals at 300 K, it had the wrong sign in four, and missed the measured coefficients by 9 to 177 μV/K. In later tests with the DFT code on ScAs and WSi₂, whose bands overlap by over 1 eV, it had the right signs, and missed their small coefficients by up to 7 μV/K. Our only test on a doped crystal whose bands overlap by over 0.1 eV in r²SCAN was Cu₃SbSe₄, which is really a semiconductor, and there it missed measured coefficients by up to 340 μV/K. Our checks add no k-points between the lines that a note describes, so a value can occasionally be off by several times what they show, above all where many bands cross near an edge, as in a supercell."}, "notes": ["Each mass is that of one parabolic band with as many electrons and the same conductivity or Seebeck coefficient. Those are of the electrons alone, and count the undoped crystal's own among them. The Seebeck mass is null where no such band was found.", "The values without an axis are for grains of all orientations side by side.", "While one sign of carrier conducts, the coefficient depends on how the relaxation time changes with energy, and not on its length. The second set of values has scattering in proportion to the density of states, which in doped crystals missed measurements by more, nearly always falling short, and sometimes had the wrong sign. Among undoped semimetals it had the measured sign in CoSi, NbP, NbAs, TaAs and ScAs, but on r²SCAN's bands not in Fe₂VAl.", "Doping only moves the Fermi level in the static crystal's bands, which is crude at 10²¹ per cm³. Phonon drag and polarons are left out, and whether the crystal can be so doped or so heated isn't calculated."], "caution": "Some of these results are doubtful; see the notes after them.", "structure": {"cell": {"a": 7.424, "b": 4.649, "c": 11.908}, "sites": [["Li", "4c", 0.1153, 0.25, 0.0636], ["Ba", "4c", 0.134, 0.25, 0.36], ["Ge", "4c", 0.0348, 0.25, 0.8393], ["Ge", "4c", 0.2021, 0.25, 0.6537]], "relaxed_in": "r²SCAN", "starting_structure": "a calculated one from the Materials Project"}, "values": {"net_doping_per_cm3": [1e+18, 1e+19, 1e+20, 1e+21], "seebeck_coefficient_microvolt_per_K": {"300 K": [1, 1, 1, 2], "600 K": [2, 2, 3, 5], "900 K": [4, 4, 5, 8]}, "seebeck_coefficient_with_scattering_by_density_of_states_microvolt_per_K": {"300 K": [18, 18, 20, 12], "600 K": [20, 20, 22, 21], "900 K": [17, 18, 19, 24]}, "seebeck_coefficient_by_axis_microvolt_per_K": {"a": {"300 K": [5, 5, 6, 11], "600 K": [10, 10, 11, 18], "900 K": [16, 16, 16, 24]}, "b": {"300 K": [-2, -2, -2, -3], "600 K": [-4, -4, -4, -3], "900 K": [-5, -5, -5, -2]}, "c": {"300 K": [-14, -14, -18, -32], "600 K": [-28, -28, -31, -42], "900 K": [-30, -30, -33, -44]}}, "conductivity_over_relaxation_time_1e18_per_ohm_m_s": {"300 K": [170, 170, 170, 170], "600 K": [170, 170, 170, 170], "900 K": [170, 170, 170, 160]}, "conductivity_over_relaxation_time_by_axis_1e18_per_ohm_m_s": {"a": {"300 K": [260, 260, 260, 240], "600 K": [260, 260, 260, 240], "900 K": [260, 260, 260, 230]}, "b": {"300 K": [230, 230, 230, 240], "600 K": [230, 230, 230, 240], "900 K": [230, 230, 230, 230]}, "c": {"300 K": [16, 16, 16, 24], "600 K": [18, 18, 18, 24], "900 K": [19, 19, 20, 24]}}, "undoped_seebeck_coefficient_microvolt_per_K": {"300 K": 1, "600 K": 2, "900 K": 4}, "undoped_seebeck_coefficient_with_scattering_by_density_of_states_microvolt_per_K": {"300 K": 18, "600 K": 20, "900 K": 17}, "undoped_seebeck_coefficient_by_axis_microvolt_per_K": {"a": {"300 K": 5, "600 K": 10, "900 K": 16}, "b": {"300 K": -2, "600 K": -4, "900 K": -5}, "c": {"300 K": -14, "600 K": -28, "900 K": -30}}, "undoped_conductivity_over_relaxation_time_1e18_per_ohm_m_s": {"300 K": 170, "600 K": 170, "900 K": 170}, "undoped_conductivity_over_relaxation_time_by_axis_1e18_per_ohm_m_s": {"a": {"300 K": 260, "600 K": 260, "900 K": 260}, "b": {"300 K": 230, "600 K": 230, "900 K": 230}, "c": {"300 K": 16, "600 K": 18, "900 K": 19}}, "undoped_carriers_of_each_sign_per_cm3": {"300 K": 2.1e+21, "600 K": 2.2e+21, "900 K": 2.2e+21}, "fermi_level_above_the_conduction_band_bottom_eV": {"300 K": [0.94, 0.94, 0.95, 1.04], "600 K": [0.93, 0.93, 0.94, 1.04], "900 K": [0.93, 0.93, 0.94, 1.03]}, "conductivity_mass_in_electron_masses": {"300 K": [0.81, 0.81, 0.83, 1.0], "600 K": [0.82, 0.83, 0.84, 1.0], "900 K": [0.85, 0.85, 0.87, 1.1]}, "seebeck_mass_in_electron_masses": {"300 K": [null, null, null, null], "600 K": [0.19, 0.19, 0.19, 0.16], "900 K": [0.22, 0.22, 0.21, 0.18]}, "overlap_of_these_bands_eV": 1.75}, "ground_state": {"method": "r²SCAN", "program": "dft", "energy_above_hull_meV_per_atom": 0, "magnetic_order": "none"}, "notes_on_the_results": {"notes": ["The undoped crystal's own electrons and holes change the coefficient by 10 μV/K or more up to 10²¹ per cm³ at 300 K, up to 10²¹ at 600 K and up to 10²¹ at 900 K, and the second set's often at heavier doping and lower temperature too. Those values, of which some even have their sign reversed, hang on the overlap, and on giving electrons and holes the same relaxation time. r²SCAN can close a real gap. HSE06 gives these bands no gap.", "The bands have an overlap of 1.75 eV, against an overlap of 1.61 eV without spin–orbit coupling. A narrow gap or an overlap can change much with the method, and these results with it.", "Within 0.3 eV of their bottom, the conduction bands have minima at the zone-boundary point k = (0.5, 0.5, 0) (one valley, shared by 2 bands). Here k is in the reciprocal axes of the conventional cell. Valleys with a barrier of under 15 meV between them count as one. Where two bands cross, the interpolation can make the crossing look like a valley.", "The sums count the calculated bands' states within 1.2 eV of the band edges, with BoltzTraP2's limit on the Fermi function's argument (fd._FD_XMAX) set to 60. For the second set, our script finds the mean squared velocity at each energy in bins of 0.005 meV, on up to eight randomly shifted k-meshes.", "BoltzTraP2 interpolated the bands from 1,811 k-points that symmetry leaves distinct, and misses further points in and around the overlap by about 3 meV. The crystal's lattice planes lie up to 11.9 Å apart, so each k-point near a band edge was put on a line of 16 across the zone, at right angles to those planes. As a check, the sums were repeated with lines of half as many, and with a Fourier series that is smoother from one line to the next, and on a coarser mesh of the interpolated bands, each time with other random shifts. That changes the given tables of Seebeck coefficients and conductivities by 4% or less, with a coefficient's size taken as at least 86 μV/K and at most 500.", "If the real crystal has a gap, even HSE06 may leave it too narrow or closed, since the structure was relaxed without one, which can move the bonds that set it.", "The undoped values hang on the overlap, and the coefficient above all on the assumption that electrons and holes have the same relaxation time.", "No doping that was calculated gives the coefficient the carriers' own sign, so they have no power factor."]}, "run_times": {"this_property": ["r²SCAN+SOC single point with band energies, 6 runs (16 atoms, 120 k-points): from 31 s (bands at 30 k-points) to 3.1 min (bands at 128 k-points) on 16 vCPUs, summing to 8.9 min.", "r²SCAN+SOC single point with band energies, 6 runs (16 atoms, 120 k-points): from 1.9 min to 14 min (both of those: bands at 191 k-points) on 16 vCPUs (Intel Xeon), summing to 30 min.", "BoltzTraP2, band interpolation and Boltzmann transport, 4 runs (16 atoms, 20 bands): from 43 s to 89 s (both of those: 1,811 irreducible k-points) on 4 vCPUs (Intel Xeon), summing to 4.1 min.", "BoltzTraP2, band interpolation and search for valleys (16 atoms, 20 bands, 669 irreducible k-points): 8 s on 4 vCPUs (AMD EPYC).", "Together these used 11 vCPU-hours."]}}